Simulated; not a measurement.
{"formula": "CuSn2S4", "space_group": "Fd-3m", "property": "orbital make-up of the electronic states", "method": {"name": "r²SCAN, with Löwdin's projections of the states", "program": "our DFT code", "known_error": "In our tests on 61 crystals, our DFT code and VASP agreed within 0.05 eV on a centre and 1 point on a share nine times in ten, but another choice of orbitals often changes a share by 10 to 60% of itself, and typically moves a centre by 0.1 eV, or by 0.3 for an early metal's d and 0.7 for a metal's p."}, "notes": ["Our DFT code projects the states on free atoms' orbitals, made orthogonal by Löwdin's method, and our own script averages over energy, so counts and shares are approximate.", "A shell's centre is the mean energy of the middle 80% of its filled states, over all its element's atoms, and its marks are the means around their 10% and 90% points. Its count includes its share of the bonds, so a formally empty shell has one too.", "Energies are from the Fermi level, and states are counted down to −12 eV, or −17 for Sn 5s, Sn 5p and S 3p. A shell may have gaps between its marks, so its centre is a mean and needn't be a level. Weight in a distant band can pull a mark far out, and the centre too.", "Densities of states are of both spins, and are converged to about 5%, except beside narrow peaks and in dips. Those at the Fermi level are averaged over about 0.1 eV, so beside a steep edge they take in its tail.", "The rest of the states lies in shells that aren't named, such as most elements' outer s, or in no orbital, as between the atoms. Most metals' empty p shells aren't projected on, so their neighbours' counts and shares take in part of that weight.", "These states are calculated without spin–orbit coupling, which would split Sn 5p."], "values": {"filled_shells": {"Cu 3d": {"electrons_per_atom": 9.7, "centre_eV": -2.72, "lower_mark_eV": -4.5, "upper_mark_eV": -1.6}, "Sn 5s": {"electrons_per_atom": 1.4, "centre_eV": -7.93, "lower_mark_eV": -13.7, "upper_mark_eV": -1.2}, "Sn 5p": {"electrons_per_atom": 1.9, "centre_eV": null, "lower_mark_eV": null, "upper_mark_eV": -3.0}, "S 3p": {"electrons_per_atom": 4.6, "centre_eV": -4.24, "lower_mark_eV": -7.3, "upper_mark_eV": -1.8}}, "states_at_the_fermi_level_per_eV_per_atom": 0.41, "mean_states_per_eV_per_atom_in_ranges_from_the_fermi_level": {"−1.5 to 0 eV": 0.19, "−0.3 to 0 eV": 0.29, "0 to 0.3 eV": 0.5, "0 to 1.5 eV": 0.29}, "shares_at_the_fermi_level_percent": {"S 3p": 52, "Sn 5s": 33, "Cu 3d": 5, "Sn 5p": 2, "the rest": 8}, "states_at_the_fermi_level_per_eV_per_atom_of_its_element": {"Cu 3d": 0.14, "Sn 5s": 0.48, "Sn 5p": 0.029, "S 3p": 0.37}}, "structure": {"origin_choice": 2, "cell": {"a": 10.589}, "sites": [["Cu", "8a", 0.125, 0.125, 0.125], ["Sn", "16d", 0.5, 0.5, 0.5], ["S", "32e", 0.2503, 0.2503, 0.2503]], "relaxed_in": "r²SCAN", "starting_structure": "a calculated one from the Alexandria database"}, "ground_state": {"method": "r²SCAN", "program": "our DFT code", "energy_above_hull_meV_per_atom": 46, "magnetic_order": "none"}, "notes_on_the_results": {"notes": ["Part of Sn 5p lies far down, among the s bands, which pull its lower mark down to −14.5 eV, and can pull its centre too, which comes out at −7.08 eV, so neither is given as a value.", "Within 1.5 eV of the Fermi level the density of states, per eV and atom and averaged over about 0.1 eV, is highest (0.73) at the lower end of that range. Unaveraged, it is under 0.002, as in a gap or a very light band, from about −1.28 to −0.78 eV."]}, "run_times": {"this_property": ["Our DFT code, r²SCAN single point with density of states (14 atoms, 6×6×6 k-mesh, 11×11×11 k-mesh for the density of states): 12 s on 16 vCPUs (AMD EPYC)."]}}